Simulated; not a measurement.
{"formula": "Li8BaAg4", "space_group": "I4/mmm", "property": "orbital make-up of the electronic states", "method": {"name": "r²SCAN, with Löwdin's projections of the states", "program": "our DFT code", "known_error": "In our tests on 61 crystals, our DFT code and VASP agreed within 0.05 eV on a centre and 1 point on a share nine times in ten, but another choice of orbitals often changes a share by 10 to 60% of itself, and typically moves a centre by 0.1 eV, or by 0.3 for an early metal's d and 0.7 for a metal's p."}, "notes": ["Our DFT code projects the states on free atoms' orbitals, made orthogonal by Löwdin's method, and our own script averages over energy, so counts and shares are approximate.", "A shell's centre is the mean energy of the middle 80% of its filled states, over all its element's atoms, and its marks are the means around their 10% and 90% points. Its count includes its share of the bonds, so a formally empty shell has one too.", "Energies are from the Fermi level, and states are counted down to −12 eV, or −17 for Ba 5p. A shell may have gaps between its marks, so its centre is a mean and needn't be a level. Weight in a distant band can pull a mark far out, and the centre too.", "Densities of states are of both spins, and are converged to about 5%, except beside narrow peaks and in dips. Those at the Fermi level are averaged over about 0.1 eV, so beside a steep edge they take in its tail.", "The empty d shell of Ba is projected on for the shares, and not for the counts.", "The d shell of Ba is wide enough to take in part of the neighbours' states, so its weight at the Fermi level can be too high.", "These states are calculated without spin–orbit coupling, which would split Ba 5p."], "caution": "Some of these results are doubtful; see the notes after them.", "values": {"filled_shells": {"Ba 5p": {"electrons_per_atom": 6.0, "centre_eV": -14.44, "lower_mark_eV": -14.5, "upper_mark_eV": -14.4}, "Ag 4d": {"electrons_per_atom": 9.9, "centre_eV": -4.91, "lower_mark_eV": -5.5, "upper_mark_eV": -4.3}}, "states_at_the_fermi_level_per_eV_per_atom": 0.37, "mean_states_per_eV_per_atom_in_ranges_from_the_fermi_level": {"−1.5 to 0 eV": 0.31, "−0.3 to 0 eV": 0.37, "0 to 0.3 eV": 0.45, "0 to 1.5 eV": 0.5}, "shares_at_the_fermi_level_percent": {"Ba 5d": 22, "Ag 4d": 3, "the rest": 76}, "states_at_the_fermi_level_per_eV_per_atom_of_its_element": {"Ba 5d": 1.04, "Ag 4d": 0.03}}, "structure": {"cell": {"a": 9.618, "c": 5.664}, "sites": [["Li", "8i", 0.3535, 0, 0], ["Li", "8j", 0.2607, 0.5, 0], ["Ba", "2a", 0, 0, 0], ["Ag", "8f", 0.25, 0.25, 0.25]], "relaxed_in": "r²SCAN", "starting_structure": "a calculated one from the Alexandria database"}, "ground_state": {"method": "r²SCAN", "program": "our DFT code", "energy_above_hull_meV_per_atom": 18, "magnetic_order": "none"}, "notes_on_the_results": {"notes": ["Within 1.5 eV of the Fermi level the density of states, per eV and atom and averaged over about 0.1 eV, is highest (0.56) at the upper end of that range. Within 1.5 eV of the Fermi level it is lowest (0.23) at the lower end of that range.", "The rest of the states lies in shells that aren't named, such as most elements' outer s, or in no orbital, as between the atoms. At the Fermi level it is so large that the named shells are a poor description. Most metals' empty p shells aren't projected on, so their neighbours' counts and shares take in part of that weight."]}, "run_times": {"this_property": ["Our DFT code, r²SCAN single point with density of states, 2 runs (13 atoms, 7×7×7 k-mesh, 14×14×14 k-mesh for the density of states): 18 to 55 s each on 16 vCPUs.", "Of these, the runs added for the analysis of the shells (methods run: r²SCAN) used 15 vCPU-minutes.", "Of these, the runs added for the analysis of the Fermi level (methods run: r²SCAN) used 4.8 vCPU-minutes.", "A calculation may also rest on runs that weren't added for it."]}}